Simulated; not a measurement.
{"formula": "BaMoF5", "space_group": "C2/c", "property": "dielectric response", "method": {"name": "r²SCAN+U (U = 2.7 eV on Mo) finite displacements for the vibrations and the Born charges, by forces and Berry phases, and HSE06 perturbation theory for the electronic permittivity, at 0 K, in its magnetic order", "program": "dft", "known_error": "In our tests of this method on magnetic insulators in which HSE06 gave a value, most of them with a U, the electronic permittivity was typically 5% from the measured one (12 crystals, whose mean errors reached 10%), and the static one typically 7% (15, many measured at room temperature, whose mean errors reached 21%), but no tested crystal had a moment on a 4d or 5d metal."}, "notes": ["Perturbation theory here doesn't take r²SCAN with spin, so the electronic permittivity is HSE06's, on the same structure.", "The indices and the reflectance, at normal incidence, hold well below the gap and above the vibrations, and the polarisability is by Clausius and Mossotti's relation. A single permittivity is a mean over directions, and the single index and the reflectance follow from the mean electronic permittivity. The principal indices are listed lowest first, and the birefringence is their spread.", "Tensors have x along a and y in the plane of a and b, and a Born tensor is that of the atom at its site's listed position, with a row for each direction of the field. An element's sites are numbered in the structure's order.", "The listed frequencies are harmonic, at Γ and transverse, with each degenerate set given once. Stability away from Γ wasn't calculated.", "The remaining notes are on the crystal's structure and ground state.", "The gap in r²SCAN+U may be too narrow, but a U on Mo or W can also open a gap in a crystal that is really a metal.", "r²SCAN+U can choose the wrong magnetic order, or give one to a crystal that really has none."], "caution": "Some of these results are doubtful; see the notes after them.", "structure": {"cell": {"a": 10.001, "b": 7.269, "c": 8.281, "beta": 114.44}, "sites": [["Ba", "4e", 0, 0.4558, 0.25], ["Mo", "4a", 0, 0, 0], ["F", "4e", 0, 0.067, 0.25], ["F", "8f", 0.0095, 0.2823, 0.9725], ["F", "8f", 0.2225, 0.019, 0.6128]], "relaxed_in": "r²SCAN+U (U = 2.7 eV on Mo)", "starting_structure": "a calculated one from the Alexandria database"}, "values": {"static_permittivity": 5.43, "electronic_permittivity": 2.15, "ionic_permittivity": 3.27, "refractive_index": 1.47, "principal_refractive_indices": [1.462, 1.465, 1.475], "birefringence": 0.013, "reflectance_below_the_gap": 0.036, "electronic_polarisability_Å3_per_formula_unit": 9.08, "static_permittivity_tensor": [[5.12, 0, -0.24], [0, 5.57, 0], [-0.24, 0, 5.6]], "electronic_permittivity_tensor": [[2.17, 0, 0.01], [0, 2.14, 0], [0.01, 0, 2.15]], "born_charges_e": [{"site": "Ba", "mean": 2.69, "tensor": [[2.81, 0, 0.1], [0, 2.65, 0], [0.11, 0, 2.62]]}, {"site": "Mo", "mean": 3.31, "tensor": [[3.39, -0.22, 0.11], [-0.13, 3.32, 0.12], [0.1, 0.25, 3.21]]}, {"site": "F1", "mean": -1.19, "tensor": [[-0.75, 0, 0.73], [0, -0.8, 0], [0.73, 0, -2.03]]}, {"site": "F2", "mean": -1.21, "tensor": [[-0.63, -0.1, 0.22], [-0.08, -2.0, 0.13], [0.22, 0.15, -1.0]]}, {"site": "F3", "mean": -1.2, "tensor": [[-2.1, -0.14, -0.69], [-0.11, -0.59, -0.03], [-0.69, -0.04, -0.9]]}], "infrared_active_frequencies_cm-1": [82, 102, 111, 128, 142, 142, 166, 179, 182, 198, 210, 235, 236, 238, 246, 325, 423, 431, 432, 477, 511], "permittivity_that_each_adds": [0.52, 0.05, 0.26, 0.41, 0.06, 0.5, 0.03, 0.01, 0.03, 0.01, 0.0, 0.01, 0.0, 0.0, 0.35, 0.03, 0.27, 0.33, 0.0, 0.39, 0.01], "other_optical_frequencies_cm-1": [29, 38, 46, 82, 94, 107, 137, 158, 174, 178, 183, 216, 237, 434, 447, 468, 544, 557], "highest_polar_longitudinal_frequency_cm-1": 597}, "ground_state": {"method": "r²SCAN+U", "program": "dft", "energy_above_hull_meV_per_atom": 45, "magnetic_order": "antiferromagnetic"}, "notes_on_the_results": {"notes": ["Of the 3.27 that the ions add to the mean permittivity, 0.52 comes from the vibration at 82 cm⁻¹ (kinetic energy 44% Ba, 33% F and 23% Mo), 0.50 from that at 142 cm⁻¹ (51% Ba, 36% F and 13% Mo) and 0.41 from that at 128 cm⁻¹ (67% F and 25% Ba). The polar vibrations' mean frequency, weighted by what each adds and taken over inverse squares, is 139 cm⁻¹.", "The lowest optical vibration's kinetic energy is 99% F, and the highest one's 99% F.", "The lowest vibration at Γ, at 29 cm⁻¹, is too near zero to tell whether the crystal would distort.", "The structure's symmetry forbids piezoelectricity.", "For comparison, the crystal was relaxed again and calculated wholly in PBEsol, with a U of 4.38 eV on Mo. Its volume there is 1.7% smaller. Its gap on the k-mesh is then 3.83 eV. That gives a mean electronic permittivity of 2.29 and a static one of 5.76, with the lowest vibration at 36 cm⁻¹. That relaxation, and any run in PBEsol with phonons or Berry phases, count in this record's times, but not in its values.", "The remaining notes are on the crystal's structure and ground state.", "The crystal lies 45 meV per atom above another structure of this formula, one built by analogy with a form of BaCrF₅, in space group P2_12_12_1."]}, "run_times": {"this_property": ["r²SCAN+U finite-difference Γ-point phonons with their ground state (14 atoms, 45 k-points, spin-polarised): 5.3 min on 16 vCPUs (Intel Xeon).", "r²SCAN+U single point with Berry-phase polarisation, 22 runs (14 atoms, 48 k-points, spin-polarised): 5 to 16 s each on 16 vCPUs, summing to 3.8 min.", "HSE06 single point (14 atoms, 12 k-points, spin-polarised): 11 s on 16 vCPUs (AMD EPYC).", "HSE06 DFPT permittivity and Born charges with their ground state (14 atoms, 12 k-points, further k-points of its own for the field's response, spin-polarised): 2.9 min on 16 vCPUs (AMD EPYC).", "PBEsol+U single point (14 atoms, 45 k-points, spin-polarised): 14 s on 4 vCPUs (AMD EPYC).", "PBEsol+U single point (14 atoms, 144 k-points, spin-polarised): 13 s on 16 vCPUs (AMD EPYC).", "PBEsol+U relaxation (14 atoms, 45 k-points, spin-polarised, 5 steps): 10 s on 16 vCPUs (AMD EPYC).", "PBEsol+U single point with band energies, 2 runs (14 atoms, 144 k-points, spin-polarised): 23 s (bands at 52 k-points) and 26 s (bands at 179 k-points) on 16 vCPUs (AMD EPYC).", "PBEsol+U DFPT Γ-point phonons, permittivity and Born charges with their ground state (14 atoms, 45 k-points, further k-points of its own for the field's response, spin-polarised): 56 s on 16 vCPUs (AMD EPYC).", "Together these used 3.8 vCPU-hours."]}}